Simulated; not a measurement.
{"formula": "Rb2NaPuCl6", "space_group": "P2_1/c", "property": "relaxed structure and formation energy", "method": {"name": "r²SCAN+rVV10", "program": "dft", "known_error": "On compounds of Pa to Cm in our tests, with or without rVV10, it missed over 50 measured formation enthalpies by 0.07 to 0.08 eV per atom and 147 volumes by 2.2% on average."}, "notes": ["A learned potential took the relaxation's first steps, and DFT finished it. No distortion of lower symmetry was looked for, except any that an order of spins or orbitals brings, so the crystal may be unstable against one.", "The values with spin–orbit coupling rest on a further run, with no atom moved and the spins started along c. All the others leave it out. With Pa to Cm we haven't tested the coupling's effect on the formation energy against measurement, and it can differ much between functionals and between programs.", "The hull is built from a list of measured and predicted phases of these elements, in the same method. Most of those were relaxed by a learned potential and then loosely by DFT, which in a few left the potential's cell as it was.", "In our tests the cohesive energies of Th to Cm missed by up to 1 eV per atom.", "The density takes Pu's mass number as 244.", "A label such as Cl1 counts that element's sites, in the structure's order.", "The formation energy is relative to bcc Rb, bcc Na, distorted δ-Pu (not its usual form, antiferromagnetic in r²SCAN+rVV10, unlike the real metal) and Cl₂ molecules.", "Our list of phases has no other structure of this formula, so none was compared.", "A partly filled 5f shell has several states in r²SCAN, and a calculation can end in one that is up to 0.1 eV per atom above the lowest, with another gap and another ranking of the magnetic orders.", "The moments on plutonium are the spins alone, without the orbital moment, which opposes the spin and is usually as large or larger. The real moments on plutonium, and their order, may be quite different, or they may vanish. With five 5f electrons plutonium's real moment is about 1 μB at most, and with six it is zero, so a larger spin here doesn't mean a larger real moment.", "Plutonium has no stable isotope, so this crystal is radioactive.", "With spin–orbit coupling a gap in r²SCAN+rVV10 is usually too narrow, so it needn't be nearer the real one than the gap without.", "r²SCAN+rVV10 can choose the wrong magnetic order, or give one to a crystal that really has none."], "caution": "Some of these results are doubtful; see the notes after them.", "structure": {"cell": {"a": 7.314, "b": 7.662, "c": 12.868, "beta": 124.17}, "sites": [["Rb", "4e", 0.2307, 0.063, 0.7499], ["Na", "2a", 0, 0, 0], ["Pu", "2d", 0.5, 0, 0.5], ["Cl", "4e", 0.1587, 0.1974, 0.4594], ["Cl", "4e", 0.2673, 0.7043, 0.4616], ["Cl", "4e", 0.3254, 0.0145, 0.2495]], "relaxed_in": "r²SCAN+rVV10", "before_relaxation": {"source": "a calculated one from the Alexandria database", "space_group": "P2_1/c", "cell": {"a": 7.543, "b": 7.839, "c": 13.157, "beta": 124.77}, "sites": [["Rb", "4e", 0.2354, 0.0551, 0.751], ["Na", "2a", 0, 0, 0], ["Pu", "2d", 0.5, 0, 0.5], ["Cl", "4e", 0.1695, 0.2016, 0.4573], ["Cl", "4e", 0.264, 0.7131, 0.4611], ["Cl", "4e", 0.333, 0.0242, 0.2546]]}}, "values": {"formation_energy_eV_per_atom": -2.378, "energy_above_hull_meV_per_atom": 26, "cohesive_energy_eV_per_atom": 3.82, "band_gap_eV": 1.15, "gap_is_direct": true, "least_direct_gap_eV": 1.15, "density_g_per_cm3": 3.62, "volume_Å3_per_atom": 29.83, "magnetic_order": "ferromagnetic", "kind_of_order_is_decided_in_this_method": false, "net_moment_μB_per_formula_unit": 5.0, "formation_energy_with_spin_orbit_eV_per_atom": -2.367, "band_gap_with_spin_orbit_eV": 1.0, "dimensions_of_bonding": 3, "is_polar": false, "nearest_neighbours_Å": {"Pu–Cl": 2.71, "Na–Cl": 2.72, "Rb–Cl": 3.28}, "neighbours": {"Rb": "8 Cl at 3.28 to 3.62 Å [1 more Cl at 4.11 Å]", "Na": "6 Cl (2 at 2.72, 2 at 2.76 and 2 at 2.77 Å) [NaCl₆ octahedron]", "Pu": "6 Cl (4 at 2.71 and 2 at 2.72 Å) [PuCl₆ octahedron]", "Cl1": "1 Pu at 2.71 Å, 1 Na at 2.77 Å and 3 Rb (1 at 3.28, 1 at 3.54 and 1 at 3.62 Å)", "Cl2": "1 Pu at 2.71 Å, 1 Na at 2.76 Å and 3 Rb (1 at 3.30, 1 at 3.57 and 1 at 3.62 Å)", "Cl3": "1 Na at 2.72 Å, 1 Pu at 2.72 Å and 2 Rb at 3.30 and 3.31 Å"}, "lowest_mixture_of_other_formulas": [{"formula": "Rb2PuCl5", "space_group": "Pnma", "share_of_atoms": 0.8, "formation_energy_eV_per_atom": -2.468, "structure_is_from": "the Materials Project"}, {"formula": "NaCl", "space_group": "Fm-3m", "share_of_atoms": 0.2, "formation_energy_eV_per_atom": -2.147, "structure_is_from": "the Materials Project"}], "energy_above_that_mixture_meV_per_atom": 26}, "notes_on_the_results": {"notes": ["Through its 6 Cl, Na shares corners with 6 Pu. Through its 6 Cl, Pu shares corners with 6 Na. That count leaves out Rb.", "The magnetic order is undecided, since the lowest states are too close to rank with confidence.", "The band gap is direct, at the zone-boundary point k = (0, 0.5, 0.5). Both edges of the gap belong to the majority spin. The valence bands are as high at Γ, to within 0.01 eV. r²SCAN puts the filled 5f levels of plutonium too high and the empty ones too low, so the real gap may be much wider than r²SCAN's, as it was by 1.5 to 2 eV in our tests of three dioxides. Here k is in the reciprocal axes of the conventional cell."]}, "run_times": {"relaxation_and_ground_state": ["The learned potential PET-OMat, first guess at the structure, which DFT may not use (20 atoms): 12 s on 4 vCPUs (AMD EPYC).", "r²SCAN+rVV10 single point, 14 runs (spin-polarised): from 54 s (20 atoms, 24 k-points, light settings) to 12 min (20 atoms, 64 k-points) on 16 vCPUs (Intel Xeon), summing to 54 min.", "r²SCAN+rVV10 relaxation, 2 runs (20 atoms, spin-polarised): 5.3 min (18 k-points, 7 steps) and 10 min (64 k-points, 5 steps) on 16 vCPUs (Intel Xeon).", "r²SCAN+rVV10 relaxation (20 atoms, 24 k-points, spin-polarised, 4 steps): 5.2 min on 32 vCPUs (Intel Xeon).", "r²SCAN+rVV10 relaxation, with its SCF unconverged (20 atoms, 24 k-points, spin-polarised): 2.9 min on 16 vCPUs (Intel Xeon).", "r²SCAN+rVV10 single point with band energies, 3 runs (20 atoms, spin-polarised): from 2.6 min (12 k-points, bands at 17 k-points) to 6.5 min (72 k-points, bands at 38 k-points) on 16 vCPUs (Intel Xeon), summing to 15 min.", "r²SCAN+rVV10+SOC single point with band energies, 2 runs (20 atoms, 12 k-points): 8.2 min (bands at 17 k-points) and 20 min (with a search for the band edges over many further k-points) on 16 vCPUs (Intel Xeon).", "Together these used 33 vCPU-hours."]}}